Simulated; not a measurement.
{"formula": "Yb2Si2O7", "space_group": "C2/m", "property": "lattice thermal conductivity", "of": {"temperature_K": 600}, "method": {"name": "the phonons' Boltzmann equation with three-phonon, four-phonon and isotope scattering but none by spins, and wave-like tunnelling between branches, on forces from r²SCAN", "program": "The DFT code, phono3py 4.13 and FourPhonon 1.3, with our own scripts for the force constants", "known_error": "In our test of r²SCAN near 300 K on 7 crystals with such strongly damped phonons, it was typically a factor of 1.4 from the measured value, and mostly too low. None of those was a metal or a magnet, or held hydrogen."}, "notes": ["The conductivity is a mean over directions, for the perfect lattice as it is at 0 K, whether or not that survives to this temperature.", "The force constants were fitted to the forces in 64 randomly displaced supercells, with Born charges found by perturbation theory with PBEsol+U, on the crystal as relaxed in that, with a U of 5.4 eV on Yb.", "The forces are those of the antiferromagnetic state that was calculated, at 0 K. Heat that the spins carry is left out, and so is their scattering of phonons. That scattering would lower the lattice's part, above all where the spins are disordered. In our test at 300 K, MnF₂, MnO and MnTe, and NiO and Fe₂O₃ with a U, came out at 0.7 to 1.4 times their measured conductivities, but Cr₂O₃ at 3.4 times.", "The strongest bonds set the cubic forces' share, which says little of a loosely held atom.", "The carriers' medians are weighted by the heat that each mode carries, and that of the free path needn't be the product of the other two. These medians follow whichever modes still carry the heat, so more scattering can raise them.", "Branches are counted from the lowest at each wavevector.", "The phonons' mesh has 770 wavevectors, and a listed mode's share of the heat is that of all its equivalent wavevectors together. The modes nearest Γ also stand for the longer waves that the mesh misses, so their shares, and those of the lowest frequencies, depend on the mesh. The four-phonon rates are sampled at random, so the lifetime and share of a mode that is scattered mostly that way can be far off.", "Tunnelling between branches is in the conductivity, and is left out of the shares of the heat and of the medians.", "An element's sites are numbered in the order in which the structure lists them.", "The heat capacity and the diffusivity too are the vibrations' alone.", "Wavevectors q are in the reciprocal axes of the conventional cell. After ≡ comes the shortest equivalent one.", "The values leave out spin–orbit coupling.", "The remaining notes are on the crystal's structure and ground state.", "r²SCAN binds trivalent Yb too weakly, by about 0.6 eV for each Yb atom beyond its usual error, and divalent YbCl₂ by 0.4, in our tests against measurement. It also puts Yb's filled 4f levels too high, which narrows the gap of a compound of divalent Yb or closes it.", "Beside the open 4f shell of trivalent Ce, Eu or Yb, the gap in r²SCAN usually opens at the 4f levels, and was 4 to 8 times too narrow in our tests on five oxides.", "With spin–orbit coupling a gap in r²SCAN is usually too narrow, so it needn't be nearer the real one than the gap without.", "r²SCAN can choose the wrong magnetic order, or give one to a crystal that really has none."], "caution": "Some of these results are doubtful; see the notes after them.", "structure": {"cell": {"a": 6.79, "b": 8.922, "c": 4.702, "beta": 102.25}, "sites": [["Yb", "4g", 0, 0.3084, 0], ["Si", "4i", 0.2182, 0, 0.4094], ["O", "2c", 0, 0, 0.5], ["O", "4i", 0.3836, 0, 0.7147], ["O", "8j", 0.2347, 0.1504, 0.2183]], "relaxed_in": "r²SCAN", "starting_structure": "a measured one from the Crystallography Open Database"}, "values": {"conductivity_W_per_m_K": 3.7, "conductivity_by_axis_W_per_m_K": {"a": 4.6, "b": 2.9, "c": 3.5}, "isotopically_pure_conductivity_W_per_m_K": 3.7, "conductivity_in_100_nm_grains_W_per_m_K": 2.8, "conductivity_by_axis_within_one_100_nm_grain_W_per_m_K": {"a": 3.6, "b": 2.1, "c": 2.7}, "frequency_below_which_heat_is_carried_in_100_nm_grains_cm-1": {"50%": 71, "90%": 404}, "percent_of_heat_by_the_lowest_three_branches_in_100_nm_grains": 66, "lattice_thermal_diffusivity_mm2_per_s": 1.3, "isochoric_heat_capacity_MJ_per_m3_K": 2.9, "heat_carriers": {"median_free_path_nm": 22, "median_speed_km_per_s": 3.0, "median_lifetime_ps": 5.7, "percent_of_heat_capacity_that_carries_half_the_heat": 0.66}, "frequency_below_which_heat_is_carried_cm-1": {"50%": 58, "90%": 336}, "percent_of_heat_by_frequency_cm-1": {"0 to 50": 43, "50 to 100": 32, "100 to 150": 8, "150 to 200": 3, "200 to 250": 1, "250 to 300": 1, "300 to 350": 2, "350 to 400": 2, "400 to 450": 1, "450 to 500": 2, "over 500": 5}, "percent_of_heat_by_branch": {"1": 31, "2": 28, "3": 16, "4": 6, "5": 2, "6": 1, "7 to 33": 16}, "modes_that_carry_the_most_heat": [{"branch": 3, "at": "q = (0, 0, 1/11)", "equivalent_wavevectors": 2, "frequency_cm-1": 37, "speed_km_per_s": 5.6, "lifetime_ps": 25, "percent_of_heat": 3.0}, {"branch": 1, "at": "q = (1/7, 0, 0)", "equivalent_wavevectors": 2, "frequency_cm-1": 24, "speed_km_per_s": 3.6, "lifetime_ps": 43, "percent_of_heat": 2.5}, {"branch": 3, "at": "q = (1/7, 0, 0)", "equivalent_wavevectors": 2, "frequency_cm-1": 49, "speed_km_per_s": 6.8, "lifetime_ps": 12, "percent_of_heat": 2.4}, {"branch": 2, "at": "q = (0, 1/5, 1/11)", "equivalent_wavevectors": 4, "frequency_cm-1": 32, "speed_km_per_s": 3.9, "lifetime_ps": 21, "percent_of_heat": 2.4}, {"branch": 1, "at": "q = (0, 1/5, 1/11)", "equivalent_wavevectors": 4, "frequency_cm-1": 22, "speed_km_per_s": 2.6, "lifetime_ps": 47, "percent_of_heat": 2.3}, {"branch": 1, "at": "q = (1/7, 1/5, −1/11)", "equivalent_wavevectors": 4, "frequency_cm-1": 36, "speed_km_per_s": 4.2, "lifetime_ps": 18, "percent_of_heat": 2.3}, {"branch": 2, "at": "q = (0, 1/5, 0)", "equivalent_wavevectors": 2, "frequency_cm-1": 29, "speed_km_per_s": 3.9, "lifetime_ps": 31, "percent_of_heat": 2.2}, {"branch": 2, "at": "q = (0, 0, 1/11)", "equivalent_wavevectors": 2, "frequency_cm-1": 24, "speed_km_per_s": 4.0, "lifetime_ps": 33, "percent_of_heat": 2.1}], "heat_capacity_weighted_anharmonic_linewidth_percent_of_frequency": 4.4, "cubic_forces_at_classical_thermal_displacements_percent_of_harmonic": 19, "four_phonon_percent_of_heat_carrying_phonons_scattering": 21, "tunnelling_percent_of_conductivity": 11}, "measured": ["The measured thermal conductivity of the lattice is 5.5 W/(m K), at room temperature, by steady-state thermoreflectance, on a polycrystal (Toher et al., arXiv:2303.02540, 2023).", "Defects scatter too, so a real sample's value tends to lie below a perfect crystal's."], "ground_state": {"method": "r²SCAN", "program": "dft", "energy_above_hull_meV_per_atom": 0, "magnetic_order": "antiferromagnetic", "kind_of_order_is_decided_in_this_method": false}, "notes_on_the_results": {"notes": ["The conductivity would be 31% higher without four-phonon scattering, and unchanged in the relaxation-time approximation.", "Our own correction for the longest sound waves, which phono3py's mesh samples poorly, gives 13% of the conductivity.", "The grains' walls are taken to scatter every phonon. The conductivity in grains includes 0.42 W/(m K) of tunnelling, which was calculated again with the walls' scattering added to the modes' widths. The values by axis within one grain include tunnelling.", "Tunnelling isn't calculated again for the mean values without four-phonon scattering and with one isotope of each element, but is held at 0.41 W/(m K).", "By the fitted force constants, the lowest optical mode at Γ is 89 cm⁻¹, moving the atoms mostly along c, with 95% of its kinetic energy on Yb; and the lowest mode of the waves that double the cell, at q = (1, 0, 1/2) ≡ (0, 1, 1/2), is 53 cm⁻¹, with 68% of its kinetic energy on Yb and 31% on O (15% on O3 and 14% on O1). A mode can be low because its atoms are heavy, so these shares needn't show which atom is held most loosely.", "At 600 K its phonons are strongly damped. Heat then also shifts their frequencies, which is left out, and can change the value by a third or more.", "The fitted force constants give no imaginary phonon.", "Its harmonic spectrum, by frozen waves, isn't settled, since shifts of the atoms by about 0.003 Å changed the energy or the moments by more than harmonic forces allow. So its stability isn't known, and the same may have spoilt the numbers here.", "The remaining notes are on the crystal's structure and ground state.", "The magnetic order is undecided, since the states that were compared may fill their orbitals differently."]}, "run_times": {"this_property": ["Drawing of randomly displaced supercells: 4 s on 4 vCPUs (Intel Xeon).", "r²SCAN single point, 68 runs (spin-polarised): from 45 s (66 atoms, 2×2×2 k-mesh) to 5.9 min (110 atoms, 2×2×2 k-mesh) on 16 vCPUs (AMD EPYC), summing to 2.6 h.", "PBEsol+U single point, 4 runs (22 atoms, spin-polarised): from 10 s (20 k-points, light settings) to 50 s (36 k-points) on 4 vCPUs (AMD EPYC), summing to 85 s.", "PBEsol+U single point (22 atoms, 144 k-points, spin-polarised): 37 s on 16 vCPUs (AMD EPYC).", "PBEsol+U search for the lowest filling of the orbitals, 2 runs (22 atoms, 12 k-points, spin-polarised, light settings): 12 s to 1.9 min each on 4 vCPUs (AMD EPYC).", "PBEsol+U relaxation (22 atoms, 36 k-points, spin-polarised, 7 steps): 48 s on 16 vCPUs (AMD EPYC).", "PBEsol+U single point with band energies, 2 runs (22 atoms, 144 k-points, spin-polarised): 25 s (bands at 15 k-points) and 38 s (bands at 86 k-points) on 16 vCPUs (AMD EPYC).", "PBEsol+U DFPT permittivity and Born charges with their ground state (22 atoms, 63 k-points, 128-point k-mesh for the field's response in a reduced basis, spin-polarised): 4.6 min on 16 vCPUs (AMD EPYC).", "phono3py and FourPhonon, phonon Boltzmann transport with three-phonon scattering and randomly sampled four-phonon processes, after a fit of force constants to given forces (11 atoms, 770 three-phonon q-points): 4.7 min on 16 vCPUs (AMD EPYC).", "Together these used 45 vCPU-hours."]}}